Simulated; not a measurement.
{"formula": "FeSb2O4", "space_group": "P4_2/mbc", "property": "relaxed structure and ground state", "method": {"name": "r²SCANh", "program": "dft", "in_general": "The crystal is relaxed with density functional theory in a plane-wave PAW code, using r²SCANh, a hybrid of r²SCAN with a tenth of exact exchange, with spin. DFT starts from a learned potential's guess (PET-MAD or PET-OMat) where that lies near the starting structure, and from the starting structure too where the guess goes far. A few collinear magnetic orders are tried wherever a moment survives, and the relaxation keeps the starting symmetry unless such an order lowers it. All this is at 0 K, for perfectly ordered crystals, without zero-point energy, spin–orbit coupling, a Hubbard U or long-range dispersion forces. Here r²SCAN relaxes each crystal first and searches its magnetic orders. r²SCANh then relaxes it again on a coarser k-mesh, and its energy is corrected to the usual mesh by the change that r²SCAN shows between the two. That leaves an error of about 2 meV per atom in an insulator, and up to 20 in a metal. Where both functionals give a crystal no moments and a gap of over 0.15 eV, and r²SCAN shows that the coarser mesh displaces its structure, that is corrected in the same way."}, "structure": {"cell": {"a": 8.658, "c": 5.876}, "sites": [["Fe", "4d", 0, 0.5, 0.25], ["Sb", "8h", 0.1659, 0.1763, 0], ["O", "8g", 0.1792, 0.6792, 0.25], ["O", "8h", 0.1391, 0.3985, 0]], "relaxed_in": "r²SCANh", "starting_structure": "a measured one from the Crystallography Open Database", "before_relaxation": {"space_group": "P4_2/mbc", "cell": {"a": 8.59, "c": 5.913}, "sites": [["Fe", "4d", 0, 0.5, 0.25], ["Sb", "8h", 0.1659, 0.1764, 0], ["O", "8g", 0.1794, 0.6794, 0.25], ["O", "8h", 0.1412, 0.3982, 0]]}}, "values": {"volume_Å3_per_atom": 15.73, "density_g_per_cm3": 5.48, "formation_energy_eV_per_atom": -1.445, "band_gap_eV": 1.29, "least_direct_gap_eV": 1.29, "magnetic_order": "antiferromagnetic", "net_spin_moment_μB_per_formula_unit": 0.0, "largest_atomic_spin_moment_μB": 3.45}, "measured": ["Measured at an unlisted temperature: a = 8.590 Å and c = 5.913 Å (Tschermaks Mineralogische und Petrographische Mitteilungen 22, 236, 1975; COD 9009583). The relaxed volume is 0.9% larger. In the measured cell, the relaxed fractional coordinates put every atom within 0.02 Å of its measured place."], "notes_on_the_results": {"notes": ["Relaxed FeSb₂O₄: space group P4_2/mbc, 28 atoms in the primitive cell, 15.73 Å³ per atom, 5.48 g/cm³", "Neighbours: Fe has 6 O (4 at 2.09 and 2 at 2.19 Å) [FeO₆ octahedron, angles 84 to 96°]. Sb has 3 O (1 at 1.94 and 2 at 1.99 Å) [SbO₃ trigonal pyramid]. O1 has 2 Sb at 1.99 Å (124° apart) and 1 Fe at 2.19 Å. O2 has 1 Sb at 1.94 Å and 2 Fe at 2.09 Å. The shortest Fe–Fe distance is 2.94 Å, Fe–Sb 3.47 Å and Sb–Sb 3.52 Å.", "Formation energy: −1.445 eV per atom, from ferromagnetic bcc Fe (space group Im-3m), rhombohedral Sb (space group R-3m) and O₂ molecules.", "Magnetism: antiferromagnetic, with no net moment. Spins are opposed in all of the Fe–Fe pairs at 2.94 Å. The spins form alternating (001) layers, 2.9 Å apart. The moments within atomic spheres, whose radii are about 0.4 of each atom's shortest bond and so grow with it, are Fe ±3.45 μB. r²SCAN searched the magnetic orders from 11 collinear starts, and its best with opposed spins was then relaxed in r²SCANh, as were parallel spins. In r²SCANh it lies 19.8 meV per Fe below them. In r²SCAN itself, the best order with opposed spins lies 21 meV per Fe below parallel spins. The parallel state has little or no gap there.", "r²SCAN had relaxed the crystal to 15.75 Å³ per atom.", "Band gap (r²SCANh): 1.29 eV, direct, at Γ. On this structure r²SCAN's gap is 0.33 eV, and direct."]}, "run_times": {"this_calculation": ["The learned potential PET-OMat, first guess at the structure, which DFT may not use (28 atoms): 13 s on 4 vCPUs (AMD EPYC).", "r²SCAN single point, 3 runs (28 atoms): from 11 s (54 k-points, light settings) to 35 s (24 k-points, spin-polarised) on 4 vCPUs (AMD EPYC), summing to 74 s.", "r²SCAN single point, 7 runs (spin-polarised): from 14 s (28 atoms, 54 k-points, light settings) to 1.9 min (28 atoms, 192 k-points) on 16 vCPUs, summing to 4.7 min.", "r²SCAN relaxation, 2 runs (28 atoms, 90 k-points, spin-polarised, 9 steps): 2.6 to 25 min each on 16 vCPUs (AMD EPYC).", "r²SCAN relaxation (28 atoms, 192 k-points, spin-polarised, 8 steps): 15 min on 32 vCPUs (AMD EPYC).", "r²SCAN single point, 13 runs (spin-polarised): from 24 s (28 atoms, 54 k-points, light settings) to 31 min (28 atoms, 192 k-points) on 16 vCPUs, summing to 72 min.", "r²SCAN single point, 2 runs (28 atoms, spin-polarised): 40 s (48 k-points, light settings) and 5.0 min (36 k-points) on 4 vCPUs (AMD EPYC).", "r²SCAN relaxation, with its SCF unconverged (28 atoms, 192 k-points, spin-polarised): 4.0 min on 16 vCPUs (AMD EPYC).", "r²SCAN relaxation, 3 runs (spin-polarised): from 92 s (28 atoms, 90 k-points, 8 steps) to 3.7 min (56 atoms, 54 k-points, 13 steps) on 16 vCPUs, summing to 7.2 min.", "r²SCANh single point, 2 runs (28 atoms, 36 k-points, spin-polarised): 59 to 72 s each on 32 vCPUs (AMD EPYC).", "r²SCANh single point (28 atoms, 16 k-points, spin-polarised): 33 s on 16 vCPUs (AMD EPYC).", "PBEsol+U single point, 4 runs (28 atoms, 8 k-points, spin-polarised): 11 to 24 s each on 4 vCPUs (AMD EPYC), summing to 69 s.", "PBEsol+U search for the lowest filling of the orbitals, 2 runs (28 atoms, 8 k-points, spin-polarised, light settings): 47 to 83 s each on 4 vCPUs (AMD EPYC).", "r²SCANh single point, 2 runs (28 atoms, 36 k-points, spin-polarised): 3.5 to 5.2 min each on 32 vCPUs (AMD EPYC).", "r²SCANh relaxation, 2 runs (28 atoms, 36 k-points, spin-polarised): 3.4 min (5 steps) and 6.8 min (6 steps) on 32 vCPUs.", "r²SCAN single point with band energies, 2 runs (28 atoms, 90 k-points, spin-polarised): 39 s (bands at 3 k-points) and 84 s (bands at 54 k-points) on 16 vCPUs (Intel Xeon).", "Together these used 52 vCPU-hours."]}}